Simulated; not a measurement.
{"formula": "Ca2VO4Cl", "space_group": "Pbcm", "property": "point defect", "of": {"defect": "O vacancy", "site": ["O", "8e", 0.464, 0.231, 0.624]}, "method": {"name": "HSE06 supercell at one k-point, with the atoms held where r²SCAN left them after a search in PBEsol, and corrected for its size", "program": "VASP 6.6.1, with our DFT code for the band gap and the permittivities, and pydefect 0.10.1 for the correction", "known_error": "Seven anion vacancies' levels were 0.5 eV from measured ones on average."}, "notes": ["Only the nearest neighbours are listed, so longer bonds may be left out.", "In such a compound of V, HSE06's gap may be too wide as well as too narrow, and the levels' depths err with it.", "The remaining notes are on the crystal's structure and ground state.", "In our tests on thirteen oxides of pentavalent V, the gap in r²SCAN was from 13% narrower than the measured one to 30% wider, and more often wider."], "caution": "Some of these results are doubtful; see the notes after them.", "structure": {"cell": {"a": 6.291, "b": 7.13, "c": 11.036}, "sites": [["Ca", "4c", 0.1207, 0.25, 0], ["Ca", "4d", 0.3603, 0.528, 0.25], ["V", "4c", 0.6258, 0.25, 0], ["O", "8e", 0.2107, 0.5651, 0.0286], ["O", "8e", 0.464, 0.231, 0.624], ["Cl", "4d", 0.0146, 0.808, 0.25]], "relaxed_in": "r²SCAN", "starting_structure": "a measured one from the Crystallography Open Database"}, "values": {"host_band_gap_eV": 4.93, "stable_charges": [2, 1, 0], "further_charges_may_be_stable": true, "transition_levels": [{"charges": "+2/+1", "above_valence_band_eV": 2.43, "below_conduction_band_eV": 2.5}, {"charges": "+1/0", "above_valence_band_eV": 3.35, "below_conduction_band_eV": 1.58}]}, "ground_state": {"method": "r²SCAN", "program": "our DFT code", "energy_above_hull_meV_per_atom": 0, "magnetic_order": "none"}, "notes_on_the_results": {"notes": ["Charges from +2 to 0 were calculated, in a supercell of 64 atoms whose images lie 9.5 Å apart. There, at one mean-value k-point, away from Γ, VASP relaxed seven defect structures with PBEsol, and then, with r²SCAN, the best at each charge that the defect held. A relaxation stops, often at its first step in the second functional, once it is predicted to gain under 4 meV more in the first or 8 meV in the second, and that gain is counted. One that runs out of steps may have up to 50 meV left. The size correction (after Kumagai and Oba) uses a static permittivity of 8.7 to 11.1 by axis. Of two sites it is on the one that is lowest at a charge of +2, by 0.07 eV in PBEsol. Its other charges were started only there, and on another site its levels may differ.", "VASP then ran HSE06 on three of the defect's structures and on the perfect cell, with the atoms held. Those are the states that were stable in r²SCAN or might become so, and the hybrid hasn't tested any other charge. The valence-band top is the perfect cell's highest level, moved by r²SCAN's step from its k-point to the true top, and the gap of 4.9 eV is HSE06's by our DFT code.", "As the Fermi level rises through the gap, the defect's charge goes from +2 to +1, then 0. (+2/+1) lies 2.43 eV above the valence-band top and 2.50 eV below the conduction-band bottom. (+1/0) lies 3.35 eV above the valence-band top and 1.58 eV below the conduction-band bottom. No negative state was found to be stable in the gap.", "Counting from the valence-band top, the study from r²SCAN's energies, in the same gap, has (+2/+1) at 2.59 eV; (+1/0) at 3.33 eV.", "At a charge of +2, one O atom nearby moves 1.2 Å, to lie between two empty sites, and then has 2 V at 1.89 to 1.92 Å and 2 Ca at 2.46 Å, while one other O atom moves 0.9 Å towards the site. At a charge of +1, with one unpaired electron and 91% of the atoms' spin on one V, one O atom nearby moves 1.1 Å, to lie between two empty sites, and then has 2 V at 1.84 to 2.06 Å and 2 Ca at 2.39 to 2.46 Å. At a charge of 0, its nearest V (at first 1.71 Å away) moves about 0.1 Å outwards.", "No run was made at a negative charge, since the search stops where PBEsol shows no level of the defect's own for more electrons, so such a state isn't ruled out."]}, "run_times": {"this_property": ["Our DFT code, r²SCAN single point (32 atoms, 24 k-points): 44 s on 4 vCPUs (Intel Xeon).", "Our DFT code, HSE06 single point with band energies (32 atoms, 12 k-points, bands at 1 k-point): 3.4 min on 16 vCPUs (Intel Xeon).", "Our DFT code, r²SCAN single point with band energies (32 atoms, 54 k-points, bands at 4 k-points): 11 s on 16 vCPUs (Intel Xeon).", "Our DFT code, r²SCAN DFPT Γ-point phonons, permittivity and Born charges with their ground state (32 atoms, 24 k-points, further k-points of its own for the field's response): 2.1 min on 16 vCPUs (Intel Xeon).", "pydefect, finite-size charge corrections, 9 runs: 2 to 4 s each on 4 vCPUs, summing to 25 s.", "Its runs, timed or not, include those on the perfect crystal, and the semilocal search for the defect's structures."]}}